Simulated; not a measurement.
{"formula": "ScCoBi", "space_group": "F-43m", "property": "relaxed structure and formation energy", "method": {"name": "r²SCAN", "program": "dft", "known_error": "On magnetic metals in our tests, it missed measured formation enthalpies by 0.08 eV per atom and volumes by 2% on average. Its competing phases and elements may have used any of our builds. Put on one zero, their energies agreed within 0.13 meV per atom in nine of ten, but about one magnetic run in fifty ended in another state."}, "notes": ["A learned potential took the relaxation's first steps, and DFT finished it. No distortion of lower symmetry was looked for, except any that an order of spins or orbitals brings, so the crystal may be unstable against one.", "The values with spin–orbit coupling rest on a further run, with no atom moved and the spins started along c. All the others leave it out. In our tests on four compounds of Pb, formation energies lay 0.12 eV per atom below measured enthalpies on average without the coupling, and 0.03 below with it.", "The hull is built from a list of measured and predicted phases of these elements, in the same method. Most of those were relaxed by a learned potential and then loosely by DFT, which in a few left the potential's cell as it was.", "In our tests the cohesive energies of 22 transition metals missed by 0.4 eV per atom on average, and a compound carries its elements' errors in proportion.", "Without spin–orbit coupling, which lowers free atoms of Tl, Pb, Bi and Po, the cohesive energy is too high.", "The states at the Fermi level are averaged over about 0.1 eV.", "The formation energy is relative to hcp Sc (ferromagnetic in r²SCAN, unlike the real metal; the moments lower that metal by about 40 meV per Sc atom), ferromagnetic fcc Co (lower in r²SCAN than its usual form) and rhombohedral Bi.", "Our list of phases has no other structure of this formula, so none was compared.", "r²SCAN puts the magnetic metals Cr, Fe and Co too low in energy beside many of their compounds, so one that has been made can seem unstable, most of all where that element is among its competing phases. In our tests, the formation energies of CoSb, Co₂P, Zr₂Co, HfCo₂, FeGe, FeSi and Cr₃Si lay about 0.1 to 0.2 eV per atom above measured ones, but those of Pt's alloys with Cr or Fe (CrPt₃, FePt, FePt₃ and Fe₃Pt) lay about as far below.", "r²SCAN can give a metal moments that are too large, or that the real one lacks, and can choose the wrong order."], "caution": "Some of these results are doubtful; see the notes after them.", "values": {"formation_energy_eV_per_atom": -0.337, "energy_above_hull_meV_per_atom": 230, "cohesive_energy_eV_per_atom": 4.02, "band_gap_eV": 0.0, "states_at_fermi_level_per_eV_per_atom": 0.86, "unenhanced_sommerfeld_coefficient_mJ_per_K2_per_mol_of_atoms": 2.02, "density_g_per_cm3": 8.52, "volume_Å3_per_atom": 20.33, "magnetic_order": "antiferromagnetic", "kind_of_order_is_decided_in_this_method": true, "net_moment_μB_per_formula_unit": 0.0, "formation_energy_with_spin_orbit_eV_per_atom": -0.295, "band_gap_with_spin_orbit_eV": 0.0, "states_at_fermi_level_with_spin_orbit_per_eV_per_atom": 0.88, "dimensions_of_bonding": 3, "is_polar": false, "nearest_neighbours_Å": {"Co–Bi": 2.71, "Sc–Co": 2.71}, "neighbours": {"Sc": "4 Co at 2.71 Å and 6 Bi at 3.12 Å", "Co": "4 Sc at 2.71 Å and 4 Bi at 2.71 Å", "Bi": "4 Co at 2.71 Å and 6 Sc at 3.12 Å"}, "lowest_mixture_of_other_formulas": [{"formula": "ScBi", "space_group": "P6_3/mmc", "share_of_atoms": 0.667, "formation_energy_eV_per_atom": -0.85, "structure_is_from": "our own calculations"}, {"formula": "Co", "share_of_atoms": 0.333}], "energy_above_that_mixture_meV_per_atom": 230}, "structure": {"cell": {"a": 6.249}, "sites": [["Sc", "4a", 0, 0, 0], ["Co", "4c", 0.25, 0.25, 0.25], ["Bi", "4b", 0.5, 0.5, 0.5]], "relaxed_in": "r²SCAN", "before_relaxation": {"source": "a calculated one from the Open Quantum Materials Database", "space_group": "F-43m", "cell": {"a": 6.235}, "sites": [["Sc", "4a", 0, 0, 0], ["Co", "4c", 0.25, 0.25, 0.25], ["Bi", "4b", 0.5, 0.5, 0.5]]}}, "notes_on_the_results": {"notes": ["The relaxed crystal is itself among the listed phases, one built by analogy with a form of ScNiBi.", "In its magnetic order, a distortion strains the crystal by up to 0.3%, which is averaged out in the structure that is given."]}, "run_times": {"relaxation_and_ground_state": ["The learned potential PET-OMat, first guess at the structure, which DFT may not use (3 atoms): 8 s on 4 vCPUs (AMD EPYC).", "r²SCAN single point, 8 runs: from 4 s (3 atoms, 9×9×9 k-mesh, light settings) to 34 s (12 atoms, 256 k-points, spin-polarised, light settings) on 4 vCPUs (AMD EPYC), summing to 2.1 min.", "r²SCAN single point, 3 runs (spin-polarised): from 33 s to 63 s (both of those: 12 atoms, 864 k-points) on 16 vCPUs, summing to 2.6 min.", "r²SCAN relaxation (3 atoms, 9×9×9 k-mesh, spin-polarised, 5 steps): 17 s on 4 vCPUs (AMD EPYC).", "r²SCAN relaxation, 3 runs (spin-polarised): from 12 s (3 atoms, 15×15×15 k-mesh, 4 steps) to 75 s (12 atoms, 864 k-points, 4 steps) on 16 vCPUs (AMD EPYC), summing to 1.7 min.", "r²SCAN single point with band energies (12 atoms, 864 k-points, bands at 100 k-points, spin-polarised): 58 s on 16 vCPUs (AMD EPYC).", "r²SCAN single point with density of states (12 atoms, 75 k-points, 600-point k-mesh for the density of states, spin-polarised): 22 s on 16 vCPUs (AMD EPYC).", "r²SCAN+SOC single point with density of states (12 atoms, 75 k-points, 600-point k-mesh for the density of states): 54 s on 16 vCPUs (AMD EPYC).", "Together these used 1.9 vCPU-hours."]}}